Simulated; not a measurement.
{"formula": "Ca2ZnSb2", "space_group": "Cmc2_1", "property": "spin–orbit splittings at the band edges", "method": {"name": "r²SCAN with spin–orbit coupling", "program": "dft", "known_error": "In our tests on 11 semiconductors with no atom heavier than tellurium, r²SCAN's split-off energies were typically 5% under the measured ones (in Carrier and Wei, arXiv:cond-mat/0403409), while its gaps are usually too narrow, and its spin splittings have had only one test against measurement (Sakano et al., arXiv:1205.3005)."}, "notes": ["The bands, and so the gap, were made self-consistent with spin–orbit coupling, with no atom moved.", "Coordinates of k are in the reciprocal axes of the conventional cell.", "The remaining notes are on the crystal's structure and ground state.", "With spin–orbit coupling a gap in r²SCAN+rVV10 is usually too narrow, so it needn't be nearer the real one than the gap without."], "caution": "The crystal's structure or ground state is in some doubt; see the notes after the results.", "values": {"r²SCAN_gap_without_the_coupling_eV": 0.49, "r²SCAN_gap_with_the_coupling_eV": 0.32, "valence_top_at": "near k = (0, 0.13, 0)", "conduction_bottom_at": "zone-boundary point k = (0, 1, 0)", "valence_spin_splitting_meV": 62, "valence_spin_splitting_coefficient_α_eV_Å": 1.3, "conduction_spin_splitting_meV": 0, "conduction_spin_splitting_coefficient_α_eV_Å": 0.19}, "structure": {"cell": {"a": 4.513, "b": 16.926, "c": 7.263}, "sites": [["Ca", "4a", 0, 0.02, 0], ["Ca", "4a", 0, 0.2028, 0.3053], ["Zn", "4a", 0, 0.4088, 0.159], ["Sb", "4a", 0, 0.1689, 0.7519], ["Sb", "4a", 0, 0.4319, 0.7804]], "relaxed_in": "r²SCAN+rVV10", "starting_structure": "a calculated one from the Open Quantum Materials Database"}, "ground_state": {"method": "r²SCAN+rVV10", "program": "dft", "energy_above_hull_meV_per_atom": 0, "magnetic_order": "none"}, "notes_on_the_results": {"notes": ["Without the coupling, neither edge is a threefold level that lies clear of the other bands, so no split-off energy is given.", "Spins at the valence edge: the band's two branches lie 62 meV apart. The edge lies 0.046 Å⁻¹ from Γ, where time reversal makes them meet, and 28 meV higher than the band there. Near Γ they part by 2αk, with a linear coefficient α of 1.27 eV Å along [0 1 0] and next to nothing across it. The spins keep mostly to one axis, along [1 0 0]. Their component along it makes up 100% of their squared length, with each direction of k weighted by its splitting squared. Rashba's pattern makes up 46% of the spins' squared length, with the same weights.", "Spins at the conduction edge: the band's two branches lie within 1 meV of each other. Near the zone-boundary point k = (0, 1, 0) they part by 2αk, with a linear coefficient α of 0.19 eV Å along [1 0 0] and next to nothing across it. The spins keep mostly to one axis, along [0 1 0]. Their component along it makes up 94% of their squared length, with each direction of k weighted by its splitting squared. Rashba's pattern makes up 74% of the spins' squared length, with the same weights.", "The remaining notes are on the crystal's structure and ground state.", "In r²SCAN+rVV10, a gap as narrow as this crystal's is often half the real one, or less."]}, "run_times": {"this_property": ["r²SCAN single point, 2 runs (10 atoms): 13 s (40 k-points) and 23 s (160 k-points) on 4 vCPUs (AMD EPYC).", "r²SCAN single point with band energies (10 atoms, 120 k-points, bands at 83 k-points): 15 s on 16 vCPUs (AMD EPYC).", "r²SCAN single point with band energies, 3 runs (10 atoms, 120 k-points): from 19 s (bands at 8 k-points) to 22 s (bands at 16 k-points) on 4 vCPUs (AMD EPYC), summing to 61 s.", "r²SCAN+SOC single point with band energies (10 atoms, 48 k-points, with a search for the band edges over many further k-points): 57 s on 16 vCPUs (AMD EPYC).", "Together these used 26 vCPU-minutes."]}}